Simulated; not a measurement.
{"formula": "Na3Li3CdCl8", "space_group": "R-3m", "property": "effective masses", "method": {"name": "r²SCAN without spin–orbit coupling or phonons, as the bare bands' conductivity masses, averaged over each edge's carriers at 300 K", "program": "The DFT code and BoltzTraP2 26.3.1", "known_error": "We have no test on bands as narrow as its holes', whose masses depend strongly on the functional, and whose real carriers often hop as small polarons, while in our tests the electrons' masses of 12 semiconductors were 8% off HSE06's."}, "notes": ["A carrier's mass is the harmonic mean over directions.", "The distance to the next band is the least at one k-point, among the states within 0.1 eV of the edge.", "Coordinates of k are in the reciprocal axes of the conventional cell.", "The remaining notes are on the crystal's structure and ground state.", "The gap of a halide in r²SCAN is typically 25 to 35% too narrow, by our tests."], "structure": {"cell": {"a": 7.547, "c": 19.084}, "sites": [["Na", "9d", 0.5, 0, 0.5], ["Li", "9e", 0.5, 0, 0], ["Cd", "3a", 0, 0, 0], ["Cl", "6c", 0, 0, 0.2568], ["Cl", "18h", 0.1658, 0.8342, 0.5902]], "relaxed_in": "r²SCAN", "starting_structure": "a calculated one from the Alexandria database"}, "values": {"electron_mass_mₑ": 0.53, "electron_masses_by_direction_mₑ": {"in the ab plane": 0.5, "along c": 0.59}, "electron_density_of_states_mass_mₑ": 0.52, "effective_density_of_conduction_states_at_300_K_per_cm3": 9.4e+18, "conduction_bottom_at": "Γ", "distance_to_the_next_conduction_band_eV": 1.83, "hole_mass_mₑ": 3.1, "hole_masses_by_direction_mₑ": {"in the ab plane": 2.6, "along c": 5.0}, "hole_density_of_states_mass_mₑ": 11, "effective_density_of_valence_states_at_300_K_per_cm3": 9.2e+20, "valence_top_at": "zone-boundary point k = (0, 0.5, 1)", "distance_to_the_next_valence_band_eV": 0.0}, "ground_state": {"method": "r²SCAN", "program": "dft", "energy_above_hull_meV_per_atom": 12, "magnetic_order": "none"}, "notes_on_the_results": {"notes": ["The valence band comes within 0.02 eV of its top at Γ too."]}, "run_times": {"this_property": ["r²SCAN single point with band energies, 3 runs (15 atoms, 3×3×3 k-mesh): from 4 s (bands at 1 k-point) to 9 s (bands at 32 k-points) on 4 vCPUs (AMD EPYC), summing to 20 s.", "r²SCAN single point with band energies, 4 runs (15 atoms, 3×3×3 k-mesh): from 6 s (bands at 259 k-points) to 24 s (bands at 320 k-points) on 16 vCPUs, summing to 64 s.", "BoltzTraP2, band interpolation and Boltzmann transport (15 atoms, 8 bands, 476 irreducible k-points): 17 s on 4 vCPUs (AMD EPYC).", "Together these used 20 vCPU-minutes."]}}